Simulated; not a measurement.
{"formula": "Sr2Pt4AgIn3", "space_group": "P-4m2", "property": "orbital make-up of the electronic states", "method": {"name": "r²SCAN, with Löwdin's projections of the states", "program": "our DFT code", "known_error": "In our tests on 61 crystals, our DFT code and VASP agreed within 0.05 eV on a centre and 1 point on a share nine times in ten, but another choice of orbitals often changes a share by 10 to 60% of itself, and typically moves a centre by 0.1 eV, or by 0.3 for an early metal's d and 0.7 for a metal's p."}, "notes": ["Our DFT code projects the states on free atoms' orbitals, made orthogonal by Löwdin's method, and our own script averages over energy, so counts and shares are approximate.", "A shell's centre is the mean energy of the middle 80% of its filled states, over all its element's atoms, and its marks are the means around their 10% and 90% points. Its count includes its share of the bonds, so a formally empty shell has one too.", "Energies are from the Fermi level, and states are counted down to −12 eV, or −17 for In 5s and In 5p. A shell may have gaps between its marks, so its centre is a mean and needn't be a level. Weight in a distant band can pull a mark far out, and the centre too.", "Densities of states are of both spins, and are converged to about 5%, except beside narrow peaks and in dips. Those at the Fermi level are averaged over about 0.1 eV, so beside a steep edge they take in its tail.", "The rest of the states lies in shells that aren't named, such as most elements' outer s, or in no orbital, as between the atoms. Most metals' empty p shells aren't projected on, so their neighbours' counts and shares take in part of that weight.", "The empty d shell of Sr is projected on for the shares, and not for the counts.", "The d shell of Sr is wide enough to take in part of the neighbours' states, so its weight at the Fermi level can be too high.", "These states are calculated without spin–orbit coupling, which would split In 5p and Pt 5d."], "values": {"filled_shells": {"Pt 5d": {"electrons_per_atom": 9.2, "centre_eV": -2.97, "lower_mark_eV": -4.5, "upper_mark_eV": -1.9}, "Ag 4d": {"electrons_per_atom": 9.8, "centre_eV": -4.78, "lower_mark_eV": -5.3, "upper_mark_eV": -2.6}, "In 5s": {"electrons_per_atom": 1.4, "centre_eV": -5.86, "lower_mark_eV": -7.8, "upper_mark_eV": -1.2}, "In 5p": {"electrons_per_atom": 2.3, "centre_eV": -3.05, "lower_mark_eV": -5.5, "upper_mark_eV": -0.4}}, "states_at_the_fermi_level_per_eV_per_atom": 0.39, "mean_states_per_eV_per_atom_in_ranges_from_the_fermi_level": {"−1.5 to 0 eV": 0.35, "−0.3 to 0 eV": 0.42, "0 to 0.3 eV": 0.37, "0 to 1.5 eV": 0.45}, "shares_at_the_fermi_level_percent": {"In 5p": 36, "Pt 5d": 23, "Sr 4d": 18, "In 5s": 7, "Ag 4d": 1, "the rest": 15}, "states_at_the_fermi_level_per_eV_per_atom_of_its_element": {"Sr 4d": 0.36, "Pt 5d": 0.22, "Ag 4d": 0.057, "In 5s": 0.091, "In 5p": 0.47}}, "structure": {"cell": {"a": 4.322, "c": 11.99}, "sites": [["Sr", "2g", 0, 0.5, 0.2608], ["Pt", "1a", 0, 0, 0], ["Pt", "1b", 0.5, 0.5, 0], ["Pt", "2g", 0, 0.5, 0.6457], ["Ag", "1c", 0.5, 0.5, 0.5], ["In", "1d", 0, 0, 0.5], ["In", "2g", 0, 0.5, 0.8676]], "relaxed_in": "r²SCAN", "starting_structure": "a calculated one from the Alexandria database"}, "ground_state": {"method": "r²SCAN", "program": "our DFT code", "energy_above_hull_meV_per_atom": 57, "magnetic_order": "none"}, "notes_on_the_results": {"notes": ["Within 1.5 eV of the Fermi level the density of states, per eV and atom and averaged over about 0.1 eV, is highest (0.51) at +1.25 eV. Within 1.5 eV of the Fermi level it is lowest (0.27) at −0.70 eV."]}, "run_times": {"this_property": ["Our DFT code, r²SCAN single point with density of states, 2 runs (10 atoms, 192 k-points, 1,350-point k-mesh for the density of states): 20 to 51 s each on 16 vCPUs.", "Of these, the runs added for the analysis of the shells (methods run: r²SCAN) used 5.3 vCPU-minutes.", "Of these, the runs added for the analysis of the Fermi level (methods run: r²SCAN) used 14 vCPU-minutes.", "A calculation may also rest on runs that weren't added for it."]}}